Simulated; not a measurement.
{"formula": "Ac2HfO2N2", "space_group": "I4/mmm", "property": "relaxed structure and formation energy", "method": {"name": "r²SCAN", "program": "dft", "known_error": "On compounds other than oxides and halides in our tests, it missed measured formation enthalpies by 0.06 eV per atom and volumes by 1.6% on average."}, "notes": ["A learned potential took the relaxation's first steps, and DFT finished it. No distortion of lower symmetry was looked for, except any that an order of spins or orbitals brings, so the crystal may be unstable against one.", "The values with spin–orbit coupling rest on a further run, with no atom moved. All the others leave it out.", "The hull is built from a list of measured and predicted phases of these elements, in the same method. Most of those were relaxed by a learned potential and then loosely by DFT, which in a few left the potential's cell as it was.", "In our tests the cohesive energies of 22 transition metals missed by 0.4 eV per atom on average, and a compound carries its elements' errors in proportion.", "The formation energy is relative to fcc Ac, hcp Hf, O₂ molecules and N₂ molecules.", "Our list of phases has no other structure of this formula, so none was compared.", "Actinium has no stable isotope, so this crystal is radioactive.", "The gap in r²SCAN is typically 20 to 30% too narrow, by our tests.", "With spin–orbit coupling a gap in r²SCAN is usually too narrow, so it needn't be nearer the real one than the gap without."], "structure": {"cell": {"a": 4.254, "c": 12.798}, "sites": [["Ac", "4e", 0, 0, 0.3641], ["Hf", "2a", 0, 0, 0], ["O", "4e", 0, 0, 0.1713], ["N", "4c", 0, 0.5, 0]], "relaxed_in": "r²SCAN", "before_relaxation": {"source": "a calculated one from the Alexandria database", "space_group": "I4/mmm", "cell": {"a": 4.275, "c": 12.79}, "sites": [["Ac", "4e", 0, 0, 0.3644], ["Hf", "2a", 0, 0, 0], ["O", "4e", 0, 0, 0.1719], ["N", "4c", 0, 0.5, 0]]}}, "values": {"formation_energy_eV_per_atom": -2.587, "energy_above_hull_meV_per_atom": 21, "cohesive_energy_eV_per_atom": 6.68, "band_gap_eV": 1.41, "gap_is_direct": true, "least_direct_gap_eV": 1.41, "density_g_per_cm3": 9.93, "volume_Å3_per_atom": 16.54, "magnetic_order": "none", "formation_energy_with_spin_orbit_eV_per_atom": -2.582, "band_gap_with_spin_orbit_eV": 1.25, "least_direct_gap_with_spin_orbit_eV": 1.25, "dimensions_of_bonding": 3, "is_polar": false, "nearest_neighbours_Å": {"Hf–N": 2.13, "Hf–O": 2.19, "Ac–O": 2.47}, "neighbours": {"Ac": "5 O (1 at 2.47 and 4 at 3.04 Å) and 4 N at 2.75 Å", "Hf": "4 N at 2.13 Å and 2 O at 2.19 Å [HfN₄O₂ octahedron]", "O": "1 Hf at 2.19 Å and 5 Ac (1 at 2.47 and 4 at 3.04 Å)", "N": "2 Hf at 2.13 Å (180° apart) and 4 Ac at 2.75 Å"}, "shortest_distances_of_other_pairs_Å": {"Ac–Hf": 3.47, "Ac–Ac": 3.48}, "lowest_mixture_of_other_formulas": [{"formula": "Ac2O3", "space_group": "P-3m1", "share_of_atoms": 0.476, "formation_energy_eV_per_atom": -3.6, "structure_is_from": "the Materials Project"}, {"formula": "Ac3Hf2N6", "space_group": "I4/mmm", "share_of_atoms": 0.262, "formation_energy_eV_per_atom": -1.559, "structure_is_from": "Alexandria"}, {"formula": "AcHf4N6", "space_group": "Cmcm", "share_of_atoms": 0.262, "formation_energy_eV_per_atom": -1.854, "structure_is_from": "Alexandria"}], "energy_above_that_mixture_meV_per_atom": 21}, "notes_on_the_results": {"notes": ["Through its 5 O and 4 N, Ac shares faces with 5 Ac and 4 Hf, edges with 4 Ac, and corners with 8 Ac and 1 Hf. Through its 2 O and 4 N, Hf shares faces with 8 Ac, and corners with 2 Ac and 4 Hf (Hf–N–Hf 180°).", "No moments survive from a start with parallel spins.", "The band gap is direct, at the zone-boundary point k = (0, 0, 1). Here k is in the reciprocal axes of the conventional cell."]}, "run_times": {"relaxation_and_ground_state": ["The learned potential PET-MAD, first guess at the structure, which DFT may not use (7 atoms): 9 s on 4 vCPUs (Intel Xeon).", "r²SCAN single point, 3 runs (7 atoms): from 6 s (75 k-points) to 15 s (72 k-points, spin-polarised) on 4 vCPUs (Intel Xeon), summing to 35 s.", "r²SCAN relaxation (7 atoms, 72 k-points, 9 steps): 52 s on 4 vCPUs (Intel Xeon).", "r²SCAN single point with band energies, 2 runs (7 atoms, 72 k-points): 6 s (bands at 3 k-points) and 16 s (bands at 60 k-points) on 4 vCPUs (Intel Xeon).", "r²SCAN+SOC single point with band energies (7 atoms, 75 k-points, bands at 7 k-points): 29 s on 4 vCPUs (Intel Xeon).", "r²SCAN+SOC single point with band energies (7 atoms, 75 k-points, with a search for the band edges over many further k-points): 47 s on 16 vCPUs (Intel Xeon).", "Together these used 22 vCPU-minutes."]}}